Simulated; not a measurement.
{"formula": "Mg2Pd4Au3", "space_group": "C2/m", "property": "Bader charges", "method": {"name": "r²SCAN, with Bader's analysis of the density", "program": "our DFT code", "known_error": "In our tests on over 100 crystals, our DFT code's and VASP's mean charges of an element differed by 0.01 e in the median, and by about 0.3 e at most, in perchlorates, where our DFT code's match a calculation with all the electrons."}, "notes": ["Sites are numbered by element in the order of the structure's list, and are given only where an element's atoms differ by 0.05 e or more.", "A Bader charge is not an oxidation state: in a salt it's usually smaller, and in an alloy it also counts how the atoms share the space.", "Our own script averages the atoms' charges, and gives any maximum of the density on a bond between two like atoms of a non-metal or metalloid to those atoms.", "Electrons between the atoms, as in an electride, count as an atom's unless the density has a maximum there.", "The values leave out spin–orbit coupling."], "values": {"mean_charges_e": {"Mg": 1.63, "Pd": -0.41, "Au": -0.54}, "charges_of_unlike_sites_e": {"Pd1": -0.32, "Pd2": -0.49, "Au1": -0.68, "Au2": -0.47}, "mean_basin_volumes_Å3": {"Mg": 5.5, "Pd": 18.2, "Au": 20.3}}, "structure": {"cell": {"a": 8.882, "b": 4.04, "c": 8.448, "beta": 107.53}, "sites": [["Mg", "4i", 0.3322, 0, 0.7826], ["Pd", "4i", 0.0018, 0, 0.3323], ["Pd", "4i", 0.3339, 0, 0.111], ["Au", "2a", 0, 0, 0], ["Au", "4i", 0.3347, 0, 0.4431]], "relaxed_in": "r²SCAN", "starting_structure": "a calculated one from the Alexandria database"}, "ground_state": {"method": "r²SCAN", "program": "our DFT code", "energy_above_hull_meV_per_atom": 32, "magnetic_order": "none"}, "run_times": {"this_property": ["Our DFT code, r²SCAN single point with Bader charges (9 atoms, 576 k-points): 10 s on 16 vCPUs (AMD EPYC)."]}}